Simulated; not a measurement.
{"formula": "AgZn4Al", "space_group": "F-43m", "property": "plasma frequency and Fermi velocity", "method": {"name": "r²SCAN", "program": "The DFT code and BoltzTraP2 26.3.1", "known_error": "In our tests on 28 metals, its plasma frequencies missed the measured ones by 13% in the median and were mostly too high, most of all in the magnets Fe and FeSn, at 1.7 and 2.6 times the measured."}, "notes": ["BoltzTraP2 interpolated the bands from 195 irreducible k-points. The sums over the Fermi surface are at 300 K, without spin–orbit coupling. The plasma frequency is Drude's, unscreened. All electrons are taken to have one mean free path λ, which isn't calculated. Correlations that make electrons heavier are left out."], "values": {"plasma_frequency_eV": 6.69, "rms_fermi_velocity_1e5_m_per_s": 11.0, "resistivity_times_mean_free_path_1e-16_ohm_m2": 12.6}, "structure": {"cell": {"a": 7.132}, "sites": [["Ag", "4a", 0, 0, 0], ["Zn", "16e", 0.6251, 0.6251, 0.6251], ["Al", "4c", 0.25, 0.25, 0.25]], "relaxed_in": "r²SCAN", "starting_structure": "a calculated one from the Alexandria database"}, "ground_state": {"method": "r²SCAN", "program": "dft", "energy_above_hull_meV_per_atom": 82, "magnetic_order": "none"}, "notes_on_the_results": {"notes": ["On their own k-mesh, these sums have 0.21 states per eV and atom at the Fermi level."]}, "run_times": {"this_property": ["r²SCAN single point with band energies, 5 runs (6 atoms, 8×8×8 k-mesh): from 15 s (bands at 35 k-points) to 45 s (bands at 320 k-points) on 4 vCPUs (Intel Xeon), summing to 2.2 min.", "BoltzTraP2, band interpolation and Boltzmann transport, 3 runs (6 atoms, 4 bands): from 9 s (35 irreducible k-points) to 18 s (195 irreducible k-points) on 4 vCPUs (AMD EPYC), summing to 41 s.", "Together these used 12 vCPU-minutes."]}}